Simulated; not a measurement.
{"formula": "Ti2MnCu", "space_group": "P4/mmm", "property": "relaxed structure and formation energy", "method": {"name": "r²SCAN", "program": "dft", "known_error": "On alloys and other crystals with few anions or none in our tests, it missed measured formation enthalpies by 0.05 eV per atom and volumes by 1.5% on average. Its competing phases and elements may have used one too. Put on one zero, their energies agreed within 0.13 meV per atom in nine of ten, but about one magnetic run in fifty ended in another state."}, "notes": ["A learned potential took the relaxation's first steps, and DFT finished it. No distortion of lower symmetry was looked for, except any that an order of spins or orbitals brings, so the crystal may be unstable against one.", "The hull is built from a list of measured and predicted phases of these elements, in the same method. Most of those were relaxed by a learned potential and then loosely by DFT, which in a few left the potential's cell as it was.", "In our tests the cohesive energies of 22 transition metals missed by 0.4 eV per atom on average, and a compound carries its elements' errors in proportion.", "The states at the Fermi level are averaged over about 0.1 eV.", "The formation energy is relative to ω-Ti (lower in r²SCAN than its usual form), antiferromagnetic δ-Mn (lower in r²SCAN than its usual form) and fcc Cu."], "caution": "Some of these results are doubtful; see the notes after them.", "structure": {"cell": {"a": 3.023, "c": 5.959}, "sites": [["Ti", "2g", 0, 0, 0.2349], ["Mn", "1c", 0.5, 0.5, 0], ["Cu", "1d", 0.5, 0.5, 0.5]], "relaxed_in": "r²SCAN", "before_relaxation": {"source": "a calculated one from the Open Quantum Materials Database", "space_group": "P4/mmm", "cell": {"a": 3.019, "c": 5.986}, "sites": [["Ti", "2g", 0, 0, 0.2339], ["Mn", "1c", 0.5, 0.5, 0], ["Cu", "1d", 0.5, 0.5, 0.5]]}}, "values": {"formation_energy_eV_per_atom": -0.128, "energy_above_hull_meV_per_atom": 15, "cohesive_energy_eV_per_atom": 4.25, "band_gap_eV": 0.0, "states_at_fermi_level_per_eV_per_atom": 0.89, "unenhanced_sommerfeld_coefficient_mJ_per_K2_per_mol_of_atoms": 2.09, "density_g_per_cm3": 6.53, "volume_Å3_per_atom": 13.61, "magnetic_order": "none", "dimensions_of_bonding": 3, "is_polar": false, "nearest_neighbours_Å": {"Ti–Mn": 2.55, "Ti–Cu": 2.66}, "neighbours": {"Ti": "4 Mn at 2.55 Å, 4 Cu at 2.66 Å and 6 Ti (1 at 2.80, 4 at 3.02 and 1 at 3.16 Å)", "Mn": "8 Ti at 2.55 Å, 2 Cu at 2.98 Å and 4 Mn at 3.02 Å", "Cu": "8 Ti at 2.66 Å, 2 Mn at 2.98 Å and 4 Cu at 3.02 Å"}, "lowest_mixture_of_other_formulas": [{"formula": "Ti2MnCu2", "space_group": "I4/mmm", "share_of_atoms": 0.417, "formation_energy_eV_per_atom": -0.175, "structure_is_from": "our own calculations"}, {"formula": "TiMn", "space_group": "Pm-3m", "share_of_atoms": 0.333, "formation_energy_eV_per_atom": -0.124, "structure_is_by_analogy": true}, {"formula": "Ti2Cu", "space_group": "I4/mmm", "share_of_atoms": 0.25, "formation_energy_eV_per_atom": -0.117, "structure_is_from": "the Materials Project"}], "energy_above_that_mixture_meV_per_atom": 15}, "notes_on_the_results": {"notes": ["Learned potentials relaxed some other structures of this formula and put them higher, and DFT didn't calculate them, so one may still be lower. The nearest is in space group Fm-3m, and is estimated to lie about 20 meV per atom higher.", "The relaxed crystal is itself among the listed phases, one from OQMD.", "No lower state came from starting with parallel or opposed spins."]}, "run_times": {"relaxation_and_ground_state": ["The learned potential PET-OMat, first guess at the structure, which DFT may not use (4 atoms): 12 s on 4 vCPUs (AMD EPYC).", "r²SCAN single point, 21 runs: from 5 s (4 atoms, 810 k-points, light settings) to 25 s (8 atoms, 392 k-points, spin-polarised, light settings) on 4 vCPUs (AMD EPYC), summing to 5.1 min.", "r²SCAN single point (16 atoms, 250 k-points, spin-polarised, light settings): 19 s on 16 vCPUs (AMD EPYC).", "r²SCAN relaxation, 3 runs (4 atoms): from 11 s (648 k-points, 5 steps) to 41 s (576 k-points, spin-polarised, 13 steps) on 4 vCPUs (AMD EPYC), summing to 90 s.", "r²SCAN relaxation (4 atoms, 3,872 k-points, 6 steps): 14 s on 16 vCPUs (AMD EPYC).", "r²SCAN single point, 6 runs (spin-polarised, light settings): from 18 s (4 atoms, 810 k-points) to 68 s (8 atoms, 392 k-points) on 4 vCPUs (AMD EPYC), summing to 3.3 min.", "r²SCAN single point (8 atoms, 400 k-points, spin-polarised, light settings): 2.5 min on 16 vCPUs (AMD EPYC).", "r²SCAN single point with band energies (4 atoms, 810 k-points, bands at 342 k-points): 12 s on 4 vCPUs (AMD EPYC).", "Together these used 89 vCPU-minutes."]}}